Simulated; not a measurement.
{"formula": "YbSnF6", "space_group": "R-3", "property": "Mössbauer parameters", "of": {"nucleus": "119Sn"}, "method": {"name": "r²SCAN", "program": "dft", "known_error": "In our tests its isomer shifts missed 27 measured ones by 0.12 mm/s on average, and its splittings were typically a quarter off, and too large for tin(II)."}, "notes": ["The parameters are for atoms at rest. Velocities are for the γ ray of 23.87 keV. The splitting has the sign of eQVzz, for the excited level's tabulated quadrupole moment Q of −132 mb (Stone, IAEA, INDC(NDS)-0833, 2021).", "The hyperfine field rests on the calculated magnetic order, leaves out its orbital and dipolar parts, and isn't given as a value. At Sb in Pd₂MnSb it was 15% too large (Phys. Rev. C 13, OSTI 7362589).", "The isomer shift is against CaSnO₃ or SnO₂, from the density at the nucleus by a straight line that is fitted to the measured shifts of 27 sites. How well it ranks similar crystals hasn't been tested.", "Spin–orbit coupling is left out, which can move the gradients at and beside Yb and Sn. In our tests it moved some heavy elements' by next to nothing, and Bi's in Bi₂Se₃ by over half.", "The gradients are those of the magnetic state, whose order, uneven filling of the orbitals or slight distortion can give a site a gradient or an asymmetry that the structure's symmetry forbids.", "The remaining notes are on the crystal's structure and ground state.", "r²SCAN binds trivalent Yb too weakly, by about 0.6 eV for each Yb atom beyond its usual error, and divalent YbCl₂ by 0.4, in our tests against measurement.", "r²SCAN can give a metal moments that are too large, or that the real one lacks, and can choose the wrong order."], "caution": "The crystal's structure or ground state is in some doubt; see the notes after the results.", "structure": {"cell": {"a": 5.862, "c": 14.728}, "sites": [["Yb", "3a", 0, 0, 0], ["Sn", "3b", 0, 0, 0.5], ["F", "18f", 0.0195, 0.4398, 0.2459]], "relaxed_in": "r²SCAN", "starting_structure": "a guess, made by putting other elements into another crystal's structure, and relaxing or resizing it with learned potentials"}, "values": {"sites": {"Sn": {"isomer_shift_mm_per_s": 0.46, "quadrupole_splitting_mm_per_s": 0.02, "Vzz_1e21_V_per_m2": -0.21, "asymmetry": 0.03, "Vzz_axis": "along c", "contact_hyperfine_field_T": null}}}, "ground_state": {"method": "r²SCAN", "program": "dft", "energy_above_hull_meV_per_atom": 113, "magnetic_order": "antiferromagnetic", "kind_of_order_is_decided_in_this_method": false}, "notes_on_the_results": {"notes": ["At Sn the calculation gives a contact hyperfine field of zero.", "By Löwdin's projections, Sn's valence shell holds 0.87 s and 1.13 p electrons, of which the p orbital along the axis of Vzz holds 0.38 electrons, and the two across it 0.38 each on average. These counts move charge from anions to cations, so they compare only between sites with like neighbours, and to about 0.03 electron. In our tests an imbalance of under 0.2 electron followed the gradient poorly. In a few test crystals an s electron was worth about +3.6 mm/s of shift, and a p electron −0.4.", "The remaining notes are on the crystal's structure and ground state.", "The magnetic order is undecided, since the lowest states are too close to rank with confidence.", "r²SCAN puts ytterbium's filled 4f states too high, which often closes a gap. In that functional the crystal's electrons nearly fill whole bands, so the real one may well be a semiconductor.", "Spin–orbit coupling takes the ground state's density of states at the Fermi level from 0.47 to 0.58 per eV per atom.", "Spin–orbit coupling takes the ground state's largest spin moment from 0.28 to 0.17 μB.", "Its moment on Yb probably comes from its 4f states lying too high, since divalent Yb has none."]}, "run_times": {"this_property": ["r²SCAN single point with electric field gradients, 2 runs (16 atoms, spin-polarised): 14 min (360 k-points) and 18 min (770 k-points) on 32 vCPUs (Intel Xeon).", "r²SCAN single point (16 atoms, 392 k-points, spin-polarised): 6.6 min on 16 vCPUs (Intel Xeon).", "Together these used 19 vCPU-hours."]}}